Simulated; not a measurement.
{"property": "adsorption energy beyond DFT", "adsorbate": "Mo(CO)6", "adsorbate_name": "hexacarbonylmolybdenum", "adsorbate_formula": "C6MoO6", "surface": "bare Mo(110)", "series": ["Adsorption of the metal carbonyls on bare Mo(110), changing the metal", "Adsorption of compounds of Mo on bare Mo(110), changing the ligands", "Adsorption of Mo(CO)6 on the close-packed faces of bare metals, changing the metal", "Adsorption of Mo(CO)6 on the metals, nitrides and oxides that meet in selective deposition, changing the surface"], "definition": "The energy of the slab with one adsorbate, less those of the relaxed clean slab and the free adsorbate, so that a negative one means binding. It has no zero-point, thermal or spin–orbit term.", "slab": "The slab was cut from the bulk crystal, with 4 atomic layers. The lowest 2 are held at the bulk's places. Its cell has 64 Mo, and one adsorbate on one side, which is 0.89 per nm².", "structures": "A value beyond DFT is from single points on r²SCAN+rVV10's lattice and structures, and not at its own minimum. The structure with the adsorbate is the lowest found in which it stays whole, from poses that learned potentials proposed. Its Mo is bonded to 1 Mo of the surface; 3 of its C are each bonded to 3 Mo of the surface; 2 of its O are each bonded to 2 Mo of the surface; 1 of its O is bonded to 1 Mo of the surface.", "methods": {"RPA": "Exact exchange and the RPA's correlation on PBEsol's orbitals, with PAW, cutoffs of 570 eV for the orbitals and 200 eV for the response, and the DFT code's own corrections for that cutoff and for the mesh. It takes the whole slab, without spin, in a cell 24 Å high, with a shifted 2×2 mesh, and the free adsorbate in a box. The slab has Fermi–Dirac smearing of 0.1 eV.", "the functionals": "Plane-wave PAW DFT, with a dipole correction and Gaussian smearing of 0.2 eV, extrapolated to none. r²SCAN+rVV10 relaxed the slabs at a cutoff of 570 eV with a Γ-centred 3×3 mesh. rev-vdW-DF2 and vdW-DF2 each relaxed the lowest structure and its references again, with no search of its own (so a looser form may be lower in it) and with the slab scaled to its own lattice, at 510 eV (570 for vdW-DF2). The free adsorbate is in a box, at Γ with 0.01 eV of smearing, relaxed from a conformer that the learned potential OrbMol chose. The DFT code's cutoffs are the middle of a smooth edge, and its single points have its search for lower electronic states. The slab's runs have no spin, and that with the adsorbate was tested for a magnetic state."}, "known_errors": {"beyond DFT": "This sort of face and adsorbate is unchecked against measurements. Against 16 measured energies of NH₃ and small organic molecules on Cu, Ag, Au and Pt, RPA erred by 0.12 eV (18%) on average, and missed our marks for changes between like cases; r²SCAN+rVV10 erred by 0.22 eV (31%) in the same cases. In tests of convergence alone, a finer mesh or a higher response cutoff moved the RPA by 0.01 eV (1%) on average.", "the functionals": "Against 16 measured energies of NH₃ and small organic molecules on Cu, Ag, Au and Pt, r²SCAN+rVV10 failed our check. It missed them by 0.22 eV on average (31% of their mean), always binding too strongly, and changes between like cases by 0.22 eV (42%). The other methods' errors in the energies were 11% in rev-vdW-DF2, 34% in vdW-DF2 and 55% in RPBE (4 cases). None of those adsorbates had Mo. Against the RPA on its own structures, on Cu, Ru, Mo and TiN, r²SCAN+rVV10 bound molecules more strongly by 0.42 eV on average (44%, in 38 cases), and atoms and radicals by 0.45 eV (12%, in 17). rev-vdW-DF2 did so by 21% and 13%. In 70 random cases, two searches that were at least as thorough as this one differed by over 0.05 eV in five (by up to 1.2 eV, or about 50%), and in a sixth only one of them found a minimum with the molecule whole. So a lower structure is missed in a few per cent or more. In 25 cases, 1.3 to 2 times the area moved the energy by 0.02 eV on average (1%), and 0.19 at most. On ten metallic faces two more held layers moved CO's and O's energies by 0.06 eV on average (2%), and by 0.13 at most."}, "doubts": ["Some of these results are doubtful; see the notes after them."], "adsorption_energy_eV": {"RPA": -4.19, "r²SCAN+rVV10": -5.35, "rev-vdW-DF2": -4.78, "vdW-DF2": -2.21}, "agreement": "All the methods agree on the sign.", "structure": {"about": "In Å, from the slab's nearest atom, with z along the outward normal.", "cell_ang": [[10.891, 0.0, 0.0], [-3.63, 10.268, 0.0], [0.0, 0.0, 28.0]], "adsorbate": ["Mo -2.13 1.16 2.30", "C -0.39 1.28 3.33", "O 0.58 1.38 3.93", "C -1.70 3.28 1.67", "O -1.71 4.42 2.18", "C -3.13 2.37 3.54", "O -3.71 3.07 4.24", "C -1.19 -0.95 1.33", "O -0.79 -2.18 1.76", "C -2.78 -0.35 3.50", "O -3.16 -1.19 4.16", "C -4.23 1.11 1.32", "O -5.52 1.05 1.72"], "nearest_atoms_of_the_slab": ["Mo 0.00 0.00 0.00", "Mo -3.58 2.55 0.00", "Mo -0.86 2.46 -0.05", "Mo -1.94 -2.67 0.04", "Mo -5.48 -0.20 0.01", "Mo -1.93 5.10 0.12", "Mo -2.84 -0.19 0.08", "Mo -6.41 2.41 0.12", "Mo 0.82 -2.72 0.12", "Mo -8.26 -0.12 -0.04", "Mo 0.89 5.02 -0.07", "Mo -4.57 1.16 -2.16", "Mo -0.97 -1.40 -2.16", "Mo -0.97 -5.28 -0.04"]}, "notes_on_the_results": {"doubts": ["It counts as whole, but has 1 Mo–C bond stretched by over 18%, and so has gone part of the way to a reaction."]}, "run_times": ["the RPA on PBEsol's orbitals, in the DFT code (77 atoms): 230 s on one H200.", "the RPA on PBEsol's orbitals, in the DFT code (64 atoms): 235 s on one H100.", "the RPA on PBEsol's orbitals, for the free adsorbate, in the DFT code (13 atoms): 70 s on one H200."]}